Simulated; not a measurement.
{"formula": "YbAlPO", "space_group": "Pmc2_1", "property": "refractive index and optical absorption", "method": {"name": "r²SCAN by independent particles, moved to HSE06's gap, without excitons, local fields, phonons or spin–orbit coupling", "program": "dft", "known_error": "We have no test on compounds of ytterbium, and in our tests on 54 other crystals with direct gaps over 1.2 eV, it missed the refractive index measured below the gap by 3% on average."}, "notes": ["The onsets share the error of HSE06's gap. In our tests on two compounds of divalent ytterbium, HSE06's gap without spin–orbit coupling was 0.3 and 0.85 eV narrower than the measured one.", "HSE06 puts ytterbium's filled 4f levels too high, so a gap that starts from them is too narrow, and far too narrow with the coupling.", "Coordinates of k are in the reciprocal axes of the conventional cell.", "The remaining notes are on the crystal's structure and ground state.", "r²SCAN binds trivalent Yb too weakly, by about 0.6 eV for each Yb atom beyond its usual error, and divalent YbCl₂ by 0.4, in our tests against measurement.", "r²SCAN puts ytterbium's filled 4f states too high, so the real gap may be much wider than r²SCAN's.", "With spin–orbit coupling a gap in r²SCAN is usually too narrow, so it needn't be nearer the real one than the gap without."], "caution": "Some of these results are doubtful; see the notes after them.", "values": {"refractive_index_at_long_wavelengths": 2.79, "electronic_permittivity": 7.78, "refractive_index_at_589_nm": 2.92, "refractive_index_at_589_nm_by_polarisation": {"along a": 3.16, "along b": 2.75, "along c": 2.86}, "birefringence_at_long_wavelengths": 0.248, "birefringence_at_589_nm": 0.418, "abbe_number": null, "onset_of_direct_absorption_at_1_per_μm_eV": 1.6, "onset_above_band_gap_eV": 0.09, "onset_of_direct_absorption_at_10_per_μm_eV": 1.65, "direct_absorption_at_589_nm_per_μm": 30, "efficiency_of_an_ideal_solar_cell_0.5_μm_thick_by_direct_absorption_percent": 28.5}, "structure": {"cell": {"a": 4.009, "b": 6.641, "c": 5.594}, "sites": [["Yb", "2a", 0, 0.2114, 0], ["Al", "2b", 0.5, 0.3789, 0.4015], ["P", "2a", 0, 0.2153, 0.5032], ["O", "2b", 0.5, 0.3872, 0.0697]], "relaxed_in": "r²SCAN", "starting_structure": "a calculated one from the Open Quantum Materials Database"}, "ground_state": {"method": "r²SCAN", "program": "dft", "energy_above_hull_meV_per_atom": 125, "magnetic_order": "none"}, "notes_on_the_results": {"notes": ["The shift to HSE06's gap, of 1.40 eV, is probably set by d or f levels. It would then be false for the other transitions, and this spectrum far from the real one.", "Every transition is moved up by 1.40 eV, which makes the least direct gap 1.60 eV, as in HSE06. The band gap in HSE06 is 1.51 eV, and without phonons nothing is absorbed between the two.", "The transition across r²SCAN's least direct gap, at a point near k = (0.33, 0, 0), is weak: its Kane energy 2|p|²/m is 0.12 eV, as a mean over polarisations (0.00 along a, 0.35 along b and 0.00 along c). The first transition at that point whose mean Kane energy is 1 eV or more lies 2.60 eV higher. But absorption is strong just above that gap, so the transition across the least direct gap doesn't describe the edge.", "Some polarisation reaches 1 per μm at 1.60 eV, and at 1.73 eV all of them do, a spread of 0.13 eV. By axis, it is first reached at 1.73 eV along a, 1.60 eV along b and 1.60 eV along c.", "Up to 9 eV, the mean ε₂, smoothed by 0.1 eV, has peaks of 8.3 at 2.0 eV, 7.4 at 6.1 eV and 8.8 at 7.4 eV.", "Light of 589 nm lies above the direct gap, so the index there is the real part of a complex one, which we haven't tested and which can change fast with the wavelength. The mean index doesn't rise from 656 nm to 486, where it is 3.49 and 2.20, so it has no Abbe number.", "The mean indices, the absorption, its onsets and the efficiency are from n and k averaged over the three principal polarisations, whose permittivities are the eigenvalues of the complex tensor. The electronic permittivity is the mean of those eigenvalues in the static limit, and so needn't be the mean index squared. At 589 nm the three polarisations have indices of 2.75, 2.86 and 3.16, and coefficients 4πk/λ of 28, 37 and 25 per μm. Where the polarisations differ much, a real film or powder can be far from their mean, depending on its grains' size and orientation.", "Sunlight (AM1.5G) offers 28.7 mA/cm² above the band gap of 1.51 eV, of which a film 500 nm thick on a mirror, with no reflection at its front, absorbs 25.6 by direct transitions. With only the radiative loss of a perfect absorber with that gap, a film's efficiency would be 28.5%. That is as uncertain as the absorption near the edge.", "The shift exceeds the gap that it corrects, so the strength of the absorption near the edge is uncertain. r²SCAN misplaces the f levels of Yb, so the transitions from or to them are unreliable.", "Spin–orbit coupling, which is left out, narrows the least direct gap by 0.48 eV, and may move the onsets by as much. A solar cell's efficiency could be far from this one."]}, "run_times": {"this_property": ["HSE06 single point with band energies (8 atoms, 108 k-points, bands at 7 k-points): 87 s on 16 vCPUs (AMD EPYC).", "r²SCAN single point with independent-particle optics (8 atoms, 210 k-points, 105-point k-mesh for the optics, 78 bands, k·p interpolation between the k-points): 69 s on 4 vCPUs (Intel Xeon).", "r²SCAN single point with independent-particle optics (8 atoms, 210 k-points, 1 k-point for the optics, 21 empty bands): 37 s on 4 vCPUs (Intel Xeon).", "Together these used 30 vCPU-minutes."]}}